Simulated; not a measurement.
{"formula": "V3Mo2Ru", "space_group": "Cmmm", "property": "optical response and colour of a metal", "method": {"name": "r²SCAN", "program": "dft", "known_error": "In our tests on 21 metals, its reflectance near 633 nm missed the measured one by 4 percentage points in the median, but by 19 to 28 in copper, TiN and AuAl₂, and in an earlier test by 38 in VN."}, "notes": ["The spectrum is that of independent particles, without local fields or spin–orbit coupling. The free electrons' damping isn't calculated, but taken as 0.1 eV. The transitions between bands are smeared by 0.1 eV, and their lifetimes, which would smooth peaks and dips, are left out.", "A reflectance is a flat surface's at normal incidence, and the colour is that of its mirror reflection in daylight. They and ε are means over polarisations. The film is free-standing and has that mean ε, and the sunlight is AM1.5G. The sphere is far smaller than the wavelength, and a value for a range is a mean over photon energy. The dip is the lowest clear local minimum from 390 to 750 nm, and its place is only rough.", "The lowest plasmon is taken as the first energy at which ε₁ rises through zero with an ε₂ under 2, or under 5 if that zero is sharp. The strongest peak of energy loss can lie far higher. Over 8 eV ε₁ often grazes zero, so the plasmon can be many eV wide, and another zero could have counted. Its energy hasn't been tested against measurement."], "values": {"unscreened_plasma_energy_of_free_electrons_eV": 5.75, "least_unscreened_plasma_energy_over_polarisations_eV": 5.7, "polarisation_of_plasmon_and_onset": "none, as they are those of the mean ε", "lowest_plasmon_eV": 11.02, "interband_onset_eV": null, "reflectance_percent": {"450 nm": 58, "550 nm": 60, "633 nm": 62, "650 nm": 62}, "permittivity_at_633_nm": {"ε1": 0.02, "ε2": 34}, "dip_in_reflectance": {"wavelength_nm": 440, "reflectance_percent": 58}, "interband_ε2": {"0.5 eV": 70, "0.75 eV": 48, "1 eV": 45, "1.25 eV": 42, "1.5 eV": 37, "2 eV": 33, "3 eV": 28, "5 eV": 12}, "colour_CIELAB": {"L*": 82, "a*": 0, "b*": 2, "C*": 2}, "sunlight_absorbed_by_an_opaque_piece_percent": 35, "daylight_through_a_10_nm_film_percent": 13, "width_of_hyperbolic_range_eV": 0.0, "absorption_of_a_small_sphere_in_water_um2_per_um3": {"400 to 700 nm": 8.7, "700 to 1350 nm": 3.6}, "mean_interband_ε2_from_800_to_2500_nm": 46}, "structure": {"cell": {"a": 4.288, "b": 12.878, "c": 6.068}, "sites": [["V", "4k", 0, 0, 0.2515], ["V", "8n", 0, 0.3327, 0.2505], ["Mo", "2b", 0.5, 0, 0], ["Mo", "2c", 0.5, 0, 0.5], ["Mo", "4i", 0, 0.1673, 0], ["Ru", "4j", 0, 0.1677, 0.5]], "relaxed_in": "r²SCAN", "starting_structure": "a calculated one from the Alexandria database"}, "ground_state": {"method": "r²SCAN", "program": "dft", "energy_above_hull_meV_per_atom": 3, "magnetic_order": "none"}, "notes_on_the_results": {"notes": ["The free electrons' plasma energy is 5.75 eV (5.7 along a, 5.8 along b and 5.7 along c). The mean ε₁ first rises through zero at 1.75 eV, but with an ε₂ of 35 that is too damped to count as a plasmon. The lowest zero that is sharp, or has little loss, is the plasmon at 11.02 eV.", "Up to 8 eV, the mean ε₂ of the transitions between bands has a local peak of 3.9 at 7.5 eV. It is already over 1 at 0.3 eV, the lowest energy that is looked at, so no onset is given. A clear window, in which it stays under 1 just above the plasmon, is looked for only where the plasmon lies under 5 eV.", "At 633 nm, by axis, ε is −0.21 + 34i along a, −0.84 + 33i along b and 1.1 + 35i along c.", "The absorption of a small sphere of it in water has no strong, clear peak between 0.5 and 5 eV, but rises to 31 μm² per μm³ by 5 eV. The sphere's plasmon needs ε₁ near −3.5 and a small ε₂.", "From 1.71 eV to 2.59 eV, ε₁ is negative for one polarisation and positive for another, and that is the widest of several such stretches. But to count as hyperbolic it has to be larger in size than ε₂ in both, and no such range is 0.05 eV wide. Within that stretch it comes nearest at 2.28 eV, where ε is −1.3 + 32i along a, 1.2 + 30i along b and −0.42 + 30i along c."]}, "run_times": {"this_property": ["r²SCAN single point with independent-particle optics (12 atoms, 360 k-points, 180-point k-mesh for the optics, 198 bands, k·p interpolation between the k-points): 3.6 min on 4 vCPUs (AMD EPYC)."]}}